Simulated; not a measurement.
{"formula": "RbUBr6", "space_group": "R-3", "property": "electric field gradients and quadrupole couplings", "method": {"name": "r²SCAN+rVV10", "program": "dft", "known_error": "In our tests on 74 crystals, none a known magnet or with a U, 83 quadrupole couplings lay typically 10% from the measured ones, but small ones can be far off, and in four salts with nearly degenerate d orbitals Fe's Mössbauer splittings were mostly 1.6 to 3 times too large."}, "notes": ["The gradients are for atoms at rest. Vzz is the tensor's principal value of largest size. A coupling is the size of eQVzz/h, for the isotope's tabulated quadrupole moment Q (Stone, IAEA, INDC(NDS)-0833, 2021).", "Spin–orbit coupling is left out, which can move the gradients at and beside U. In our tests it moved some heavy elements' by next to nothing, and Bi's in Bi₂Se₃ by over half.", "The gradients are those of the magnetic state, whose order, uneven filling of the orbitals or slight distortion can give a site a gradient or an asymmetry that the structure's symmetry forbids. Where it makes a site's atoms differ, the largest is given. An NQR line leaves out the hyperfine field of that order, which would split it.", "The remaining notes are on the crystal's structure and ground state.", "A partly filled 5f shell has several states in r²SCAN, and a calculation can end in one that is up to 0.1 eV per atom above the lowest, with another gap and another ranking of the magnetic orders. An order of the 5f electrons can distort a crystal far more here than it really does: in our tests it strained a cubic one by 3.5%.", "The ground state's moments on uranium are the spins alone, without the orbital moments that spin–orbit coupling brings. The real moments on uranium, and their order, may be quite different, or they may vanish.", "r²SCAN puts the filled 5f levels of uranium too high and the empty ones too low, so the real gap may be much wider than r²SCAN's, as it was by 1.5 to 2 eV in our tests of three dioxides.", "With spin–orbit coupling a gap in r²SCAN+rVV10 is usually too narrow, so it needn't be nearer the real one than the gap without.", "r²SCAN+rVV10 can choose the wrong magnetic order, or give one to a crystal that really has none."], "values": {"sites": {"Rb": {"Vzz_1e21_V_per_m2": -0.94, "asymmetry": 0.01, "isotope": "87Rb", "quadrupole_coupling_size_MHz": 3.02, "highest_NQR_line_MHz": 1.51}, "U": {"Vzz_1e21_V_per_m2": null}, "Br": {"Vzz_1e21_V_per_m2": 11.2, "asymmetry": 0.36, "Vzz_axis": "towards a neighbouring U", "isotope": "79Br", "quadrupole_coupling_size_MHz": 83.3, "highest_NQR_line_MHz": 42.5}}}, "structure": {"cell": {"a": 10.16, "c": 9.24}, "sites": [["Rb", "3a", 0, 0, 0], ["U", "3b", 0, 0, 0.5], ["Br", "18f", 0.0565, 0.2362, 0.6709]], "relaxed_in": "r²SCAN+rVV10", "starting_structure": "a calculated one from the Alexandria database"}, "ground_state": {"method": "r²SCAN+rVV10", "program": "dft", "energy_above_hull_meV_per_atom": 0, "magnetic_order": "antiferromagnetic"}, "notes_on_the_results": {"notes": ["In 10²¹ V/m², Vzz comes out as −1.48 (asymmetry 0.06) at U. That isn't given as a value, since the f shell may be partly filled, and this calculation can't be relied on for which of its orbitals are filled.", "By Löwdin's projections, Br's p orbital along the axis of Vzz holds 1.66 electrons, and the two across it 1.80 each on average. These counts move charge from anions to cations, so they compare only between sites with like neighbours, and to about 0.03 electron. In our tests an imbalance of under 0.2 electron followed the gradient poorly.", "The remaining notes are on the crystal's structure and ground state.", "The crystal's relaxation began in space group C2/m with 8 atoms in the primitive cell, and didn't keep that symmetry, though it ended within 0.03 Å of some that it had lacked."]}, "run_times": {"this_property": ["r²SCAN+rVV10 single point with electric field gradients (16 atoms, 80 k-points, spin-polarised): 81 s on 16 vCPUs (AMD EPYC).", "r²SCAN+rVV10 single point (16 atoms, 80 k-points, spin-polarised): 74 s on 16 vCPUs (AMD EPYC).", "Together these used 41 vCPU-minutes."]}}